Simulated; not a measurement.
{"formula": "K3TlPa2Se6", "space_group": "C2/m", "property": "Bader charges", "method": {"name": "r²SCAN+rVV10, with Bader's analysis of the density", "program": "our DFT code", "known_error": "In our tests on over 100 crystals, our DFT code's and VASP's mean charges of an element differed by 0.01 e in the median, and by about 0.3 e at most, in perchlorates, where our DFT code's match a calculation with all the electrons."}, "notes": ["Sites are numbered by element in the order of the structure's list, and are given only where an element's atoms differ by 0.05 e or more.", "A Bader charge is not an oxidation state: in a salt it's usually smaller, and in an alloy it also counts how the atoms share the space.", "Our own script averages the atoms' charges, and gives any maximum of the density on a bond between two like atoms of a non-metal or metalloid to those atoms.", "The values leave out spin–orbit coupling.", "The remaining notes are on the crystal's structure and ground state.", "Few compounds of Pa have been made, so a missing competing phase is likelier than usual.", "A partly filled 5f shell has several states in r²SCAN, and a calculation can end in one that is up to 0.1 eV per atom above the lowest, with another gap and another ranking of the magnetic orders.", "r²SCAN puts the filled 5f levels of protactinium too high and the empty ones too low, so the real gap may be much wider than r²SCAN's.", "With spin–orbit coupling a gap in r²SCAN+rVV10 is usually too narrow, so it needn't be nearer the real one than the gap without.", "r²SCAN+rVV10 can choose the wrong magnetic order, or give one to a crystal that really has none."], "caution": "The crystal's structure or ground state is in some doubt; see the notes after the results.", "structure": {"cell": {"a": 19.376, "b": 4.318, "c": 9.192, "beta": 103.36}, "sites": [["K", "2a", 0, 0, 0], ["K", "4i", 0.3481, 0, 0.6611], ["Tl", "2c", 0, 0, 0.5], ["Pa", "4i", 0.3332, 0, 0.1671], ["Se", "4i", 0.1755, 0, 0.6303], ["Se", "4i", 0.1763, 0, 0.0581], ["Se", "4i", 0.4767, 0, 0.2356]], "relaxed_in": "r²SCAN+rVV10", "starting_structure": "a calculated one from the Alexandria database"}, "values": {"mean_charges_e": {"K": 0.81, "Tl": 0.5, "Pa": 2.09, "Se": -1.18}, "charges_of_unlike_sites_e": {"Se1": -1.2, "Se2": -1.23, "Se3": -1.13}, "mean_basin_volumes_Å3": {"K": 22.0, "Tl": 31.4, "Pa": 22.1, "Se": 38.7}}, "ground_state": {"method": "r²SCAN+rVV10", "program": "our DFT code", "energy_above_hull_meV_per_atom": 35, "magnetic_order": "antiferromagnetic"}, "notes_on_the_results": {"notes": ["The remaining notes are on the crystal's structure and ground state.", "The ground state's moments on protactinium are the spins alone, without the orbital moments that spin–orbit coupling brings. The real moments on protactinium, and their order, may be quite different, or they may vanish.", "The ground state's band edges weren't searched for again with spin–orbit coupling, so its gap with that may be too wide."]}, "run_times": {"this_property": ["Our DFT code, r²SCAN+rVV10 single point with Bader charges (24 atoms, 64 k-points, spin-polarised): 3.9 min on 16 vCPUs (Intel Xeon)."]}}